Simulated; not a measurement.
{"material": "amorphous Nd₀.₅Zr₀.₅O₁.₅N₀.₁₇ on GaN", "family": "amorphous insulators on GaN and silicon carbide", "design": {"channel": "GaN", "host": "Nd", "guest": "Zr", "share": 0.5, "nitrogen": 0.1}, "what": "one periodic stack of amorphous Nd₀.₅Zr₀.₅O₁.₅N₀.₁₇ and GaN(0001), with two interfaces", "formula": "Ga120Nd19Zr19H18N127O65", "method": "Quenched from the melt with the learned potential PET-MAD, and partly relaxed in r²SCAN (our DFT code) with the channel's inner planes held. The barriers use this stack's line-up, HSE06 edges for the channel, and dielectric-dependent PBE0 edges for the vibrating glass. The channel is two mirrored halves, whose backs are capped with hydrogen and face each other across a gap.", "check_against_measurements": {"summary": "Barriers for holes were compared with 18 photoemission values from three groups, mostly of simple oxides on GaN. A change of insulator within one group's values was 0.63 eV off, against 1.03 eV for predicting no change, but among the metal oxides alone it was hardly better than predicting no change. Barriers for electrons failed the same check (1.6 eV off, no better than no change), and oxynitrides, the interface's own dipole and the other properties are unchecked.", "properties": {"barrier for holes": {"bar": "missed, with an error in a change of 0.63 eV, where 0.5 was allowed and predicting no change gives 1.03", "least_change_taken_as_resolved": "0.65 eV"}}, "failed": {"barrier for electrons": "an error in a change of 1.63 eV, against a bar of 0.50 and 1.60 for predicting no change"}}, "known_limit": "Against 12 measured cases on GaN and SiC, ten of this method's conduction edges were within about 0.8 eV, as often high as low. MgO's was about 3 eV too low, and that of an oxide of Al and Ti 1.5 eV too high. So a change in the barrier for electrons between insulators was no better than predicting none. Where our DFT code holds a lanthanide's 4f shell in the core, it uses pslibrary's PAW files with an added f projector. That projector was set by agreement with VASP, so a repeat in VASP isn't wholly independent.", "caveats": ["The learned potential treated Nd as La. DFT has Nd with its 4f shell in the core, so the edges leave out any 4f levels.", "By our own rule, a cell is partly crystallised if its cations' strongest Bragg peak is over half a perfect crystal's. Glassy ones have 0.15 to 0.4 of it, and some lie between.", "The hybrid's gaps of these glasses can miss those of real films by about 2 eV either way. Silica's is 9.9 eV against a measured 8.9 (Afanas'ev and Stesmans, 2000), and MgO's barriers on GaN are 2.3 eV for holes and 0.1 for electrons, against a measured 1.2 and 2.8 (Supardan and colleagues, 2019)."], "against_photoemission": "This very pair wasn't compared. In the check's ZrO₂ on GaN, the insulator's conduction edge over the channel's valence edge is 0.32 eV below one group's measured value, and the barrier for holes is 0.75 eV above one group's measured value. Nitrogen moves the valence edge, and this design may miss by another amount.", "quench_ps": 13.8, "partly_crystallised": false, "strongest_bragg_peak_of_the_cations": 0.281, "barriers_ev": {"electrons": 1.63, "holes": 0.071}, "r2scan_gap_at_one_k_point_ev": 1.623, "largest_force_left_ev_angstrom": 0.268, "structure_from_learned_potential": {"lattice_angstrom": [[9.567, 5.524, 0.0], [-9.567, 5.524, 0.0], [0.0, 0.0, 47.216]], "sites_fractional": [["Ga", 0.0049, 0.5045, 0.595], ["Ga", 0.1726, 0.8396, 0.5946], ["Ga", 0.0043, 0.0047, 0.5855], ["Ga", 0.1723, 0.3392, 0.595], ["Ga", 0.3355, 0.6683, 0.592], ["Ga", 0.3437, 0.1716, 0.5957], ["Ga", 0.5045, 0.5073, 0.5944], ["Ga", 0.6657, 0.8312, 0.593], ["Ga", 0.5044, 0.0006, 0.5958], ["Ga", 0.672, 0.3378, 0.593], ["Ga", 0.8351, 0.6661, 0.5932], ["Ga", 0.8369, 0.1664, 0.5958], ["N", 0.1685, 0.6712, 0.5804], ["N", 0.3382, 0.0046, 0.5812], ["N", 0.1741, 0.1717, 0.5815], ["N", 0.3352, 0.5013, 0.5798], ["N", 0.5027, 0.8357, 0.5799], ["N", 0.5043, 0.3392, 0.5807], ["N", 0.6712, 0.6683, 0.5797], ["N", 0.8341, 0.0002, 0.5802], ["N", 0.6722, 0.1684, 0.5813], ["N", 0.84, 0.5035, 0.5799], ["N", 0.0037, 0.836, 0.5806], ["N", 0.0035, 0.3352, 0.5815], ["Ga", 0.1664, 0.6667, 0.5392], ["Ga", 0.3345, 0.0008, 0.5398], ["Ga", 0.1707, 0.1702, 0.5386], ["Ga", 0.3338, 0.5002, 0.5389], ["Ga", 0.5, 0.8342, 0.5389], ["Ga", 0.5008, 0.3345, 0.5394], ["Ga", 0.6667, 0.6662, 0.5388], ["Ga", 0.8311, 0.0002, 0.5382], ["Ga", 0.6672, 0.1665, 0.5398], ["Ga", 0.8343, 0.4999, 0.5389], ["Ga", 0.0005, 0.8313, 0.5383], ["Ga", 0.0003, 0.3337, 0.5399], ["N", 0.0, 0.5, 0.5257], ["N", 0.1667, 0.8333, 0.5257], ["N", 0.0, 0.0, 0.5257], ["N", 0.1667, 0.3333, 0.5257], ["N", 0.3333, 0.6667, 0.5257], ["N", 0.3333, 0.1667, 0.5257], ["N", 0.5, 0.5, 0.5257], ["N", 0.6667, 0.8333, 0.5257], ["N", 0.5, 0.0, 0.5257], ["N", 0.6667, 0.3333, 0.5257], ["N", 0.8333, 0.6667, 0.5257], ["N", 0.8333, 0.1667, 0.5257], ["Ga", 0.0, 0.5, 0.4842], ["Ga", 0.1667, 0.8333, 0.4842], ["Ga", 0.0, 0.0, 0.4842], ["Ga", 0.1667, 0.3333, 0.4842], ["Ga", 0.3333, 0.6667, 0.4842], ["Ga", 0.3333, 0.1667, 0.4842], ["Ga", 0.5, 0.5, 0.4842], ["Ga", 0.6667, 0.8333, 0.4842], ["Ga", 0.5, 0.0, 0.4842], ["Ga", 0.6667, 0.3333, 0.4842], ["Ga", 0.8333, 0.6667, 0.4842], ["Ga", 0.8333, 0.1667, 0.4842], ["N", 0.1667, 0.6667, 0.4707], ["N", 0.3333, 1.0, 0.4707], ["N", 0.1667, 0.1667, 0.4707], ["N", 0.3333, 0.5, 0.4707], ["N", 0.5, 0.8333, 0.4707], ["N", 0.5, 0.3333, 0.4707], ["N", 0.6667, 0.6667, 0.4707], ["N", 0.8333, 1.0, 0.4707], ["N", 0.6667, 0.1667, 0.4707], ["N", 0.8333, 0.5, 0.4707], ["N", 0.0, 0.8333, 0.4707], ["N", 1.0, 0.3333, 0.4707], ["Ga", 0.1667, 0.6667, 0.4292], ["Ga", 0.3333, 1.0, 0.4292], ["Ga", 0.1667, 0.1667, 0.4292], ["Ga", 0.3333, 0.5, 0.4292], ["Ga", 0.5, 0.8333, 0.4292], ["Ga", 0.5, 0.3333, 0.4292], ["Ga", 0.6667, 0.6667, 0.4292], ["Ga", 0.8333, 1.0, 0.4292], ["Ga", 0.6667, 0.1667, 0.4292], ["Ga", 0.8333, 0.5, 0.4292], ["Ga", 0.0, 0.8333, 0.4292], ["Ga", 1.0, 0.3333, 0.4292], ["N", 0.0, 0.5, 0.4157], ["N", 0.1667, 0.8333, 0.4157], ["N", 0.0, 0.0, 0.4157], ["N", 0.1667, 0.3333, 0.4157], ["N", 0.3333, 0.6667, 0.4157], ["N", 0.3333, 0.1667, 0.4157], ["N", 0.5, 0.5, 0.4157], ["N", 0.6667, 0.8333, 0.4157], ["N", 0.5, 0.0, 0.4157], ["N", 0.6667, 0.3333, 0.4157], ["N", 0.8333, 0.6667, 0.4157], ["N", 0.8333, 0.1667, 0.4157], ["Ga", 0.0, 0.5, 0.3742], ["Ga", 0.1667, 0.8333, 0.3742], ["Ga", 0.0, 0.0, 0.3742], ["Ga", 0.1667, 0.3333, 0.3742], ["Ga", 0.3333, 0.6667, 0.3742], ["Ga", 0.3333, 0.1667, 0.3742], ["Ga", 0.5, 0.5, 0.3742], ["Ga", 0.6667, 0.8333, 0.3742], ["Ga", 0.5, 0.0, 0.3742], ["Ga", 0.6667, 0.3333, 0.3742], ["Ga", 0.8333, 0.6667, 0.3742], ["Ga", 0.8333, 0.1667, 0.3742], ["N", 0.1667, 0.6667, 0.3607], ["N", 0.3333, 1.0, 0.3607], ["N", 0.1667, 0.1667, 0.3607], ["N", 0.3333, 0.5, 0.3607], ["N", 0.5, 0.8333, 0.3607], ["N", 0.5, 0.3333, 0.3607], ["N", 0.6667, 0.6667, 0.3607], ["N", 0.8333, 1.0, 0.3607], ["N", 0.6667, 0.1667, 0.3607], ["N", 0.8333, 0.5, 0.3607], ["N", 0.0, 0.8333, 0.3607], ["N", 1.0, 0.3333, 0.3607], ["H", 0.3333, 1.0, 0.3391], ["H", 0.1667, 0.1667, 0.3391], ["H", 0.3333, 0.5, 0.3391], ["H", 0.5, 0.8333, 0.3391], ["H", 0.6667, 0.6667, 0.3391], ["H", 0.6667, 0.1667, 0.3391], ["H", 0.8333, 0.5, 0.3391], ["H", 0.0, 0.8333, 0.3391], ["H", 1.0, 0.3333, 0.3391], ["Ga", 0.9965, 0.5029, 0.9961], ["Ga", 0.1631, 0.8365, 0.0009], ["Ga", 0.0001, 0.0008, 0.0074], ["Ga", 0.1644, 0.3343, 0.9973], ["Ga", 0.333, 0.6662, 0.0073], ["Ga", 0.3357, 0.1674, 0.9971], ["Ga", 0.5001, 0.4926, 0.999], ["Ga", 0.6701, 0.8354, 0.0028], ["Ga", 0.4986, 0.9999, 0.0019], ["Ga", 0.6675, 0.3315, 0.0001], ["Ga", 0.831, 0.6648, 0.001], ["Ga", 0.833, 0.1688, 0.9987], ["N", 0.165, 0.6678, 0.0126], ["N", 0.3313, 0.0001, 0.0141], ["N", 0.1684, 0.1698, 0.0122], ["N", 0.333, 0.4977, 0.0128], ["N", 0.501, 0.8328, 0.0147], ["N", 0.499, 0.3298, 0.0141], ["N", 0.6628, 0.6638, 0.014], ["N", 0.8351, 0.0044, 0.0148], ["N", 0.6667, 0.1639, 0.014], ["N", 0.8343, 0.5006, 0.0135], ["N", 0.9963, 0.8321, 0.0151], ["N", 0.0008, 0.3378, 0.0118], ["Ga", 0.1639, 0.666, 0.0553], ["Ga", 0.3332, 0.001, 0.0551], ["Ga", 0.1697, 0.1694, 0.055], ["Ga", 0.3337, 0.4976, 0.0553], ["Ga", 0.5012, 0.8347, 0.0565], ["Ga", 0.5002, 0.3325, 0.0548], ["Ga", 0.6659, 0.6651, 0.0552], ["Ga", 0.8328, 0.0016, 0.0563], ["Ga", 0.6673, 0.1671, 0.0551], ["Ga", 0.8335, 0.4994, 0.0547], ["Ga", 0.9992, 0.8317, 0.0564], ["Ga", 0.0002, 0.3344, 0.0537], ["N", 0.0, 0.5, 0.0686], ["N", 0.1667, 0.8333, 0.0686], ["N", 0.0, 0.0, 0.0686], ["N", 0.1667, 0.3333, 0.0686], ["N", 0.3333, 0.6667, 0.0686], ["N", 0.3333, 0.1667, 0.0686], ["N", 0.5, 0.5, 0.0686], ["N", 0.6667, 0.8333, 0.0686], ["N", 0.5, 0.0, 0.0686], ["N", 0.6667, 0.3333, 0.0686], ["N", 0.8333, 0.6667, 0.0686], ["N", 0.8333, 0.1667, 0.0686], ["Ga", 0.0, 0.5, 0.11], ["Ga", 0.1667, 0.8333, 0.11], ["Ga", 0.0, 0.0, 0.11], ["Ga", 0.1667, 0.3333, 0.11], ["Ga", 0.3333, 0.6667, 0.11], ["Ga", 0.3333, 0.1667, 0.11], ["Ga", 0.5, 0.5, 0.11], ["Ga", 0.6667, 0.8333, 0.11], ["Ga", 0.5, 0.0, 0.11], ["Ga", 0.6667, 0.3333, 0.11], ["Ga", 0.8333, 0.6667, 0.11], ["Ga", 0.8333, 0.1667, 0.11], ["N", 0.1667, 0.6667, 0.1236], ["N", 0.3333, 1.0, 0.1236], ["N", 0.1667, 0.1667, 0.1236], ["N", 0.3333, 0.5, 0.1236], ["N", 0.5, 0.8333, 0.1236], ["N", 0.5, 0.3333, 0.1236], ["N", 0.6667, 0.6667, 0.1236], ["N", 0.8333, 1.0, 0.1236], ["N", 0.6667, 0.1667, 0.1236], ["N", 0.8333, 0.5, 0.1236], ["N", 0.0, 0.8333, 0.1236], ["N", 1.0, 0.3333, 0.1236], ["Ga", 0.1667, 0.6667, 0.165], ["Ga", 0.3333, 1.0, 0.165], ["Ga", 0.1667, 0.1667, 0.165], ["Ga", 0.3333, 0.5, 0.165], ["Ga", 0.5, 0.8333, 0.165], ["Ga", 0.5, 0.3333, 0.165], ["Ga", 0.6667, 0.6667, 0.165], ["Ga", 0.8333, 1.0, 0.165], ["Ga", 0.6667, 0.1667, 0.165], ["Ga", 0.8333, 0.5, 0.165], ["Ga", 0.0, 0.8333, 0.165], ["Ga", 1.0, 0.3333, 0.165], ["N", 0.0, 0.5, 0.1786], ["N", 0.1667, 0.8333, 0.1786], ["N", 0.0, 0.0, 0.1786], ["N", 0.1667, 0.3333, 0.1786], ["N", 0.3333, 0.6667, 0.1786], ["N", 0.3333, 0.1667, 0.1786], ["N", 0.5, 0.5, 0.1786], ["N", 0.6667, 0.8333, 0.1786], ["N", 0.5, 0.0, 0.1786], ["N", 0.6667, 0.3333, 0.1786], ["N", 0.8333, 0.6667, 0.1786], ["N", 0.8333, 0.1667, 0.1786], ["Ga", 0.0, 0.5, 0.22], ["Ga", 0.1667, 0.8333, 0.22], ["Ga", 0.0, 0.0, 0.22], ["Ga", 0.1667, 0.3333, 0.22], ["Ga", 0.3333, 0.6667, 0.22], ["Ga", 0.3333, 0.1667, 0.22], ["Ga", 0.5, 0.5, 0.22], ["Ga", 0.6667, 0.8333, 0.22], ["Ga", 0.5, 0.0, 0.22], ["Ga", 0.6667, 0.3333, 0.22], ["Ga", 0.8333, 0.6667, 0.22], ["Ga", 0.8333, 0.1667, 0.22], ["N", 0.1667, 0.6667, 0.2336], ["N", 0.3333, 1.0, 0.2336], ["N", 0.1667, 0.1667, 0.2336], ["N", 0.3333, 0.5, 0.2336], ["N", 0.5, 0.8333, 0.2336], ["N", 0.5, 0.3333, 0.2336], ["N", 0.6667, 0.6667, 0.2336], ["N", 0.8333, 1.0, 0.2336], ["N", 0.6667, 0.1667, 0.2336], ["N", 0.8333, 0.5, 0.2336], ["N", 0.0, 0.8333, 0.2336], ["N", 1.0, 0.3333, 0.2336], ["H", 0.3333, 1.0, 0.2552], ["H", 0.1667, 0.1667, 0.2552], ["H", 0.3333, 0.5, 0.2552], ["H", 0.5, 0.8333, 0.2552], ["H", 0.6667, 0.6667, 0.2552], ["H", 0.6667, 0.1667, 0.2552], ["H", 0.8333, 0.5, 0.2552], ["H", 0.0, 0.8333, 0.2552], ["H", 1.0, 0.3333, 0.2552], ["O", 0.1802, 0.3412, 0.6348], ["O", 0.1103, 0.482, 0.8215], ["O", 0.172, 0.8251, 0.7367], ["Zr", 0.0033, 0.3313, 0.6541], ["O", 0.414, 0.3658, 0.9063], ["O", 0.8446, 0.6674, 0.6324], ["O", 0.2981, 0.1348, 0.7799], ["N", 0.3487, 0.1585, 0.9579], ["N", 0.0157, 0.5111, 0.636], ["O", 0.9249, 0.6324, 0.878], ["Zr", 0.332, 0.7083, 0.8969], ["Nd", 0.5433, 0.1673, 0.664], ["O", 0.958, 0.1687, 0.8026], ["O", 0.9825, 0.8926, 0.7033], ["Zr", 0.0976, 0.1001, 0.7925], ["O", 0.1884, 0.3016, 0.8664], ["Nd", 0.606, 0.8114, 0.8507], ["Nd", 0.3972, 0.8816, 0.7283], ["O", 0.0403, 0.635, 0.6861], ["O", 0.6666, 0.8054, 0.6871], ["O", 0.0617, 0.361, 0.6946], ["O", 0.4896, 0.5322, 0.6326], ["Nd", 0.7697, 0.8536, 0.7373], ["O", 0.6979, 0.8534, 0.9644], ["Zr", 0.8341, 0.5047, 0.6572], ["Zr", 0.3647, 0.3543, 0.6574], ["O", 0.7027, 0.0511, 0.8374], ["O", 0.6554, 0.8342, 0.7813], ["O", 0.2218, 0.6566, 0.8599], ["Zr", 0.3383, 0.4623, 0.9309], ["O", 0.7316, 0.6852, 0.9074], ["O", 0.8266, 0.1037, 0.8988], ["Nd", 0.8472, 0.8443, 0.6599], ["O", 0.9976, 0.5244, 0.9575], ["O", 0.489, 0.4879, 0.8319], ["Zr", 0.9802, 0.8142, 0.8507], ["O", 0.9117, 0.3647, 0.7709], ["O", 0.6747, 0.3636, 0.9013], ["O", 0.748, 0.0531, 0.7363], ["Nd", 0.4905, 0.5901, 0.7836], ["O", 0.4979, 0.0336, 0.7687], ["Nd", 0.6488, 0.5152, 0.8715], ["O", 0.6638, 0.8191, 0.6317], ["Zr", 0.6549, 0.6743, 0.9445], ["O", 0.8734, 0.1558, 0.6339], ["Zr", 0.2926, 0.4826, 0.8446], ["Zr", 0.9856, 0.7231, 0.7173], ["Nd", 0.8625, 0.2815, 0.7233], ["O", 0.6768, 0.3388, 0.7322], ["O", 0.4216, 0.3315, 0.7344], ["Zr", 0.5291, 0.3059, 0.9357], ["O", 0.6742, 0.3218, 0.9619], ["O", 0.1754, 0.3504, 0.9582], ["Nd", 0.8207, 0.5006, 0.7887], ["O", 0.1994, 0.5084, 0.9121], ["O", 0.2373, 0.8039, 0.9149], ["Zr", 0.4168, 0.2884, 0.8145], ["O", 0.435, 0.6073, 0.8745], ["O", 0.5121, 0.0073, 0.6338], ["O", 0.5158, 0.8933, 0.8867], ["O", 0.1421, 0.8551, 0.9629], ["O", 0.1155, 0.2563, 0.7514], ["Nd", 0.6239, 0.1769, 0.8702], ["Nd", 0.2735, 0.4373, 0.7209], ["Nd", 0.9715, 0.3421, 0.9288], ["O", 0.3998, 0.5328, 0.6816], ["Zr", 0.4962, 0.7105, 0.6594], ["O", 0.365, 0.775, 0.6826], ["O", 0.6871, 0.3585, 0.6316], ["O", 0.2609, 0.5661, 0.7659], ["O", 0.4647, 0.6786, 0.9303], ["O", 0.9973, 0.9686, 0.7615], ["Nd", 0.7145, 0.0673, 0.7876], ["O", 0.4786, 0.9623, 0.9633], ["Nd", 0.1893, 0.0863, 0.7246], ["O", 0.7855, 0.4139, 0.8365], ["Nd", 0.6597, 0.9842, 0.9313], ["N", 0.5796, 0.3645, 0.7866], ["O", 0.8281, 0.6822, 0.9625], ["Nd", 0.9873, 0.709, 0.9262], ["N", 0.4435, 0.1996, 0.8495], ["Zr", 0.6234, 0.4819, 0.7169], ["O", 0.4115, 0.0783, 0.7149], ["O", 0.3324, 0.6753, 0.6312], ["Nd", 0.2406, 0.7328, 0.8094], ["Nd", 0.9474, 0.1636, 0.8567], ["O", 0.7936, 0.6151, 0.689], ["O", 0.0714, 0.9162, 0.8875], ["Zr", 0.4946, 0.2132, 0.7556], ["Zr", 0.9812, 0.5222, 0.853], ["O", 0.3691, 0.1994, 0.6345], ["O", 0.8109, 0.322, 0.6763], ["N", 0.0286, 0.6975, 0.8227], ["N", 0.2504, 0.3381, 0.8058], ["O", 0.4132, 0.684, 0.8193], ["O", 0.9455, 0.3555, 0.8759], ["O", 0.2314, 0.2403, 0.6891], ["O", 0.8296, 0.6286, 0.7451], ["N", 0.5057, 0.4797, 0.9588], ["Zr", 0.1049, 0.3755, 0.7845], ["Zr", 0.3297, 0.9759, 0.9424], ["O", 0.8338, 0.1609, 0.9603], ["O", 0.4471, 0.1106, 0.91], ["O", 0.0726, 0.0157, 0.8318], ["O", 0.567, 0.6141, 0.7362], ["Zr", 0.1933, 0.7048, 0.655], ["Nd", 0.2648, 0.1413, 0.8818], ["O", 0.1697, 0.8414, 0.6339], ["O", 0.7788, 0.75, 0.8459], ["O", 0.5422, 0.378, 0.6798]]}, "structure_after_r2scan": {"lattice_angstrom": [[9.567, 5.524, 0.0], [-9.567, 5.524, 0.0], [0.0, 0.0, 47.216]], "sites_fractional": [["Ga", 0.0042, 0.504, 0.5959], ["Ga", 0.1715, 0.8398, 0.5945], ["Ga", 0.0024, 0.0041, 0.5866], ["Ga", 0.1697, 0.3388, 0.5948], ["Ga", 0.3348, 0.6693, 0.5926], ["Ga", 0.342, 0.1714, 0.5962], ["Ga", 0.5023, 0.5069, 0.5955], ["Ga", 0.6655, 0.8316, 0.5951], ["Ga", 0.5033, 0.0021, 0.5967], ["Ga", 0.6697, 0.3378, 0.5939], ["Ga", 0.8337, 0.666, 0.5941], ["Ga", 0.8355, 0.1676, 0.5962], ["N", 0.1674, 0.671, 0.5805], ["N", 0.3373, 0.0051, 0.5812], ["N", 0.1723, 0.171, 0.5816], ["N", 0.3342, 0.5021, 0.5801], ["N", 0.5032, 0.8368, 0.5807], ["N", 0.5028, 0.3395, 0.581], ["N", 0.6697, 0.6686, 0.5805], ["N", 0.8326, 0.0003, 0.5808], ["N", 0.6709, 0.1695, 0.5816], ["N", 0.8387, 0.5033, 0.5805], ["N", 0.0018, 0.8356, 0.5807], ["N", 0.0019, 0.3355, 0.5813], ["Ga", 0.1662, 0.6665, 0.5395], ["Ga", 0.3347, 0.0011, 0.54], ["Ga", 0.1703, 0.1699, 0.539], ["Ga", 0.3339, 0.5004, 0.5393], ["Ga", 0.5004, 0.8345, 0.5396], ["Ga", 0.5007, 0.3348, 0.5399], ["Ga", 0.6665, 0.6664, 0.5396], ["Ga", 0.8306, 0.0, 0.5388], ["Ga", 0.667, 0.1668, 0.5402], ["Ga", 0.8343, 0.4999, 0.5395], ["Ga", 0.0002, 0.8314, 0.5387], ["Ga", 1.0, 0.334, 0.54], ["N", 0.0, 0.5, 0.5257], ["N", 0.1667, 0.8333, 0.5257], ["N", 0.0, 0.0, 0.5257], ["N", 0.1667, 0.3333, 0.5257], ["N", 0.3333, 0.6667, 0.5257], ["N", 0.3333, 0.1667, 0.5257], ["N", 0.5, 0.5, 0.5257], ["N", 0.6667, 0.8333, 0.5257], ["N", 0.5, 0.0, 0.5257], ["N", 0.6667, 0.3333, 0.5257], ["N", 0.8333, 0.6667, 0.5257], ["N", 0.8333, 0.1667, 0.5257], ["Ga", 0.0, 0.5, 0.4842], ["Ga", 0.1667, 0.8333, 0.4842], ["Ga", 0.0, 0.0, 0.4842], ["Ga", 0.1667, 0.3333, 0.4842], ["Ga", 0.3333, 0.6667, 0.4842], ["Ga", 0.3333, 0.1667, 0.4842], ["Ga", 0.5, 0.5, 0.4842], ["Ga", 0.6667, 0.8333, 0.4842], ["Ga", 0.5, 0.0, 0.4842], ["Ga", 0.6667, 0.3333, 0.4842], ["Ga", 0.8333, 0.6667, 0.4842], ["Ga", 0.8333, 0.1667, 0.4842], ["N", 0.1667, 0.6667, 0.4707], ["N", 0.3333, 1.0, 0.4707], ["N", 0.1667, 0.1667, 0.4707], ["N", 0.3333, 0.5, 0.4707], ["N", 0.5, 0.8333, 0.4707], ["N", 0.5, 0.3333, 0.4707], ["N", 0.6667, 0.6667, 0.4707], ["N", 0.8333, 1.0, 0.4707], ["N", 0.6667, 0.1667, 0.4707], ["N", 0.8333, 0.5, 0.4707], ["N", 0.0, 0.8333, 0.4707], ["N", 1.0, 0.3333, 0.4707], ["Ga", 0.1667, 0.6667, 0.4292], ["Ga", 0.3333, 1.0, 0.4292], ["Ga", 0.1667, 0.1667, 0.4292], ["Ga", 0.3333, 0.5, 0.4292], ["Ga", 0.5, 0.8333, 0.4292], ["Ga", 0.5, 0.3333, 0.4292], ["Ga", 0.6667, 0.6667, 0.4292], ["Ga", 0.8333, 1.0, 0.4292], ["Ga", 0.6667, 0.1667, 0.4292], ["Ga", 0.8333, 0.5, 0.4292], ["Ga", 0.0, 0.8333, 0.4292], ["Ga", 1.0, 0.3333, 0.4292], ["N", 0.0, 0.5, 0.4157], ["N", 0.1667, 0.8333, 0.4157], ["N", 0.0, 0.0, 0.4157], ["N", 0.1667, 0.3333, 0.4157], ["N", 0.3333, 0.6667, 0.4157], ["N", 0.3333, 0.1667, 0.4157], ["N", 0.5, 0.5, 0.4157], ["N", 0.6667, 0.8333, 0.4157], ["N", 0.5, 0.0, 0.4157], ["N", 0.6667, 0.3333, 0.4157], ["N", 0.8333, 0.6667, 0.4157], ["N", 0.8333, 0.1667, 0.4157], ["Ga", 0.0, 0.5, 0.3742], ["Ga", 0.1667, 0.8333, 0.3742], ["Ga", 0.0, 0.0, 0.3742], ["Ga", 0.1667, 0.3333, 0.3742], ["Ga", 0.3333, 0.6667, 0.3742], ["Ga", 0.3333, 0.1667, 0.3742], ["Ga", 0.5, 0.5, 0.3742], ["Ga", 0.6667, 0.8333, 0.3742], ["Ga", 0.5, 0.0, 0.3742], ["Ga", 0.6667, 0.3333, 0.3742], ["Ga", 0.8333, 0.6667, 0.3742], ["Ga", 0.8333, 0.1667, 0.3742], ["N", 0.1667, 0.6667, 0.3607], ["N", 0.3333, 1.0, 0.3607], ["N", 0.1667, 0.1667, 0.3607], ["N", 0.3333, 0.5, 0.3607], ["N", 0.5, 0.8333, 0.3607], ["N", 0.5, 0.3333, 0.3607], ["N", 0.6667, 0.6667, 0.3607], ["N", 0.8333, 1.0, 0.3607], ["N", 0.6667, 0.1667, 0.3607], ["N", 0.8333, 0.5, 0.3607], ["N", 0.0, 0.8333, 0.3607], ["N", 1.0, 0.3333, 0.3607], ["H", 0.3333, 1.0, 0.3391], ["H", 0.1667, 0.1667, 0.3391], ["H", 0.3333, 0.5, 0.3391], ["H", 0.5, 0.8333, 0.3391], ["H", 0.6667, 0.6667, 0.3391], ["H", 0.6667, 0.1667, 0.3391], ["H", 0.8333, 0.5, 0.3391], ["H", 0.0, 0.8333, 0.3391], ["H", 1.0, 0.3333, 0.3391], ["Ga", 0.9937, 0.499, 0.9948], ["Ga", 0.1629, 0.8351, 0.9997], ["Ga", 0.9992, 0.9987, 0.0064], ["Ga", 0.1591, 0.3288, 0.9984], ["Ga", 0.3319, 0.6652, 0.0062], ["Ga", 0.3349, 0.1633, 0.9961], ["Ga", 0.4986, 0.489, 0.999], ["Ga", 0.6691, 0.834, 0.0017], ["Ga", 0.4973, 0.9983, 0.9994], ["Ga", 0.665, 0.3294, 0.9989], ["Ga", 0.8306, 0.6632, 0.0002], ["Ga", 0.8294, 0.1664, 0.9976], ["N", 0.1627, 0.6648, 0.012], ["N", 0.3313, 0.9967, 0.0136], ["N", 0.1679, 0.1666, 0.0126], ["N", 0.3308, 0.4958, 0.0126], ["N", 0.5002, 0.8323, 0.0139], ["N", 0.4973, 0.3263, 0.014], ["N", 0.6624, 0.6627, 0.0137], ["N", 0.8341, 0.0028, 0.0142], ["N", 0.6637, 0.1616, 0.0133], ["N", 0.8327, 0.4983, 0.013], ["N", 0.996, 0.8306, 0.0147], ["N", 0.9964, 0.3347, 0.0119], ["Ga", 0.1634, 0.6657, 0.0546], ["Ga", 0.3337, 0.0007, 0.0544], ["Ga", 0.1696, 0.1685, 0.0548], ["Ga", 0.3335, 0.4978, 0.0549], ["Ga", 0.5011, 0.8352, 0.0556], ["Ga", 0.5, 0.3317, 0.0545], ["Ga", 0.6659, 0.6652, 0.0547], ["Ga", 0.8328, 0.0016, 0.0556], ["Ga", 0.6664, 0.1665, 0.0543], ["Ga", 0.8332, 0.4989, 0.0541], ["Ga", 0.9993, 0.8316, 0.0559], ["Ga", 0.9989, 0.334, 0.0535], ["N", 0.0, 0.5, 0.0686], ["N", 0.1667, 0.8333, 0.0686], ["N", 0.0, 0.0, 0.0686], ["N", 0.1667, 0.3333, 0.0686], ["N", 0.3333, 0.6667, 0.0686], ["N", 0.3333, 0.1667, 0.0686], ["N", 0.5, 0.5, 0.0686], ["N", 0.6667, 0.8333, 0.0686], ["N", 0.5, 0.0, 0.0686], ["N", 0.6667, 0.3333, 0.0686], ["N", 0.8333, 0.6667, 0.0686], ["N", 0.8333, 0.1667, 0.0686], ["Ga", 0.0, 0.5, 0.11], ["Ga", 0.1667, 0.8333, 0.11], ["Ga", 0.0, 0.0, 0.11], ["Ga", 0.1667, 0.3333, 0.11], ["Ga", 0.3333, 0.6667, 0.11], ["Ga", 0.3333, 0.1667, 0.11], ["Ga", 0.5, 0.5, 0.11], ["Ga", 0.6667, 0.8333, 0.11], ["Ga", 0.5, 0.0, 0.11], ["Ga", 0.6667, 0.3333, 0.11], ["Ga", 0.8333, 0.6667, 0.11], ["Ga", 0.8333, 0.1667, 0.11], ["N", 0.1667, 0.6667, 0.1236], ["N", 0.3333, 1.0, 0.1236], ["N", 0.1667, 0.1667, 0.1236], ["N", 0.3333, 0.5, 0.1236], ["N", 0.5, 0.8333, 0.1236], ["N", 0.5, 0.3333, 0.1236], ["N", 0.6667, 0.6667, 0.1236], ["N", 0.8333, 1.0, 0.1236], ["N", 0.6667, 0.1667, 0.1236], ["N", 0.8333, 0.5, 0.1236], ["N", 0.0, 0.8333, 0.1236], ["N", 1.0, 0.3333, 0.1236], ["Ga", 0.1667, 0.6667, 0.165], ["Ga", 0.3333, 1.0, 0.165], ["Ga", 0.1667, 0.1667, 0.165], ["Ga", 0.3333, 0.5, 0.165], ["Ga", 0.5, 0.8333, 0.165], ["Ga", 0.5, 0.3333, 0.165], ["Ga", 0.6667, 0.6667, 0.165], ["Ga", 0.8333, 1.0, 0.165], ["Ga", 0.6667, 0.1667, 0.165], ["Ga", 0.8333, 0.5, 0.165], ["Ga", 0.0, 0.8333, 0.165], ["Ga", 1.0, 0.3333, 0.165], ["N", 0.0, 0.5, 0.1786], ["N", 0.1667, 0.8333, 0.1786], ["N", 0.0, 0.0, 0.1786], ["N", 0.1667, 0.3333, 0.1786], ["N", 0.3333, 0.6667, 0.1786], ["N", 0.3333, 0.1667, 0.1786], ["N", 0.5, 0.5, 0.1786], ["N", 0.6667, 0.8333, 0.1786], ["N", 0.5, 0.0, 0.1786], ["N", 0.6667, 0.3333, 0.1786], ["N", 0.8333, 0.6667, 0.1786], ["N", 0.8333, 0.1667, 0.1786], ["Ga", 0.0, 0.5, 0.22], ["Ga", 0.1667, 0.8333, 0.22], ["Ga", 0.0, 0.0, 0.22], ["Ga", 0.1667, 0.3333, 0.22], ["Ga", 0.3333, 0.6667, 0.22], ["Ga", 0.3333, 0.1667, 0.22], ["Ga", 0.5, 0.5, 0.22], ["Ga", 0.6667, 0.8333, 0.22], ["Ga", 0.5, 0.0, 0.22], ["Ga", 0.6667, 0.3333, 0.22], ["Ga", 0.8333, 0.6667, 0.22], ["Ga", 0.8333, 0.1667, 0.22], ["N", 0.1667, 0.6667, 0.2336], ["N", 0.3333, 1.0, 0.2336], ["N", 0.1667, 0.1667, 0.2336], ["N", 0.3333, 0.5, 0.2336], ["N", 0.5, 0.8333, 0.2336], ["N", 0.5, 0.3333, 0.2336], ["N", 0.6667, 0.6667, 0.2336], ["N", 0.8333, 1.0, 0.2336], ["N", 0.6667, 0.1667, 0.2336], ["N", 0.8333, 0.5, 0.2336], ["N", 0.0, 0.8333, 0.2336], ["N", 1.0, 0.3333, 0.2336], ["H", 0.3333, 1.0, 0.2552], ["H", 0.1667, 0.1667, 0.2552], ["H", 0.3333, 0.5, 0.2552], ["H", 0.5, 0.8333, 0.2552], ["H", 0.6667, 0.6667, 0.2552], ["H", 0.6667, 0.1667, 0.2552], ["H", 0.8333, 0.5, 0.2552], ["H", 0.0, 0.8333, 0.2552], ["H", 1.0, 0.3333, 0.2552], ["O", 0.1721, 0.3389, 0.6341], ["O", 0.0733, 0.4789, 0.8167], ["O", 0.1331, 0.7572, 0.7471], ["Zr", 0.0018, 0.3291, 0.6557], ["O", 0.3887, 0.3499, 0.9071], ["O", 0.8433, 0.6636, 0.6331], ["O", 0.2761, 0.1268, 0.7799], ["N", 0.344, 0.1476, 0.9573], ["N", 0.0143, 0.509, 0.6371], ["O", 0.9173, 0.6309, 0.8794], ["Zr", 0.3302, 0.6881, 0.8978], ["Nd", 0.5391, 0.1777, 0.6644], ["O", 0.9419, 0.1583, 0.8029], ["O", 0.9623, 0.8755, 0.7079], ["Zr", 0.0788, 0.0864, 0.7949], ["O", 0.166, 0.2995, 0.8645], ["Nd", 0.584, 0.8078, 0.8453], ["Nd", 0.3542, 0.8552, 0.7287], ["O", 0.0388, 0.6497, 0.6866], ["O", 0.649, 0.7865, 0.6901], ["O", 0.0465, 0.3638, 0.697], ["O", 0.4832, 0.53, 0.6335], ["Nd", 0.7496, 0.8395, 0.7399], ["O", 0.6926, 0.8472, 0.9633], ["Zr", 0.8328, 0.5013, 0.6581], ["Zr", 0.3487, 0.35, 0.6582], ["O", 0.687, 0.0536, 0.837], ["O", 0.64, 0.8296, 0.7843], ["O", 0.1895, 0.6015, 0.8642], ["Zr", 0.3261, 0.4442, 0.9343], ["O", 0.7181, 0.6748, 0.9073], ["O", 0.8485, 0.0968, 0.902], ["Nd", 0.8292, 0.8148, 0.6644], ["O", 0.9909, 0.5128, 0.9561], ["O", 0.4946, 0.5051, 0.8253], ["Zr", 0.97, 0.8134, 0.8541], ["O", 0.8738, 0.3325, 0.7704], ["O", 0.6549, 0.3671, 0.8993], ["O", 0.7424, 0.0404, 0.7373], ["Nd", 0.4576, 0.5942, 0.783], ["O", 0.4755, 0.0062, 0.7662], ["Nd", 0.6338, 0.5222, 0.8691], ["O", 0.6648, 0.819, 0.6337], ["Zr", 0.6508, 0.6653, 0.9443], ["O", 0.8687, 0.1618, 0.6343], ["Zr", 0.2688, 0.482, 0.8435], ["Zr", 0.9669, 0.7041, 0.7209], ["Nd", 0.8392, 0.2633, 0.7231], ["O", 0.6338, 0.2917, 0.7268], ["O", 0.3968, 0.3165, 0.7344], ["Zr", 0.5218, 0.3002, 0.9339], ["O", 0.666, 0.3193, 0.9609], ["O", 0.1565, 0.3299, 0.9597], ["Nd", 0.8004, 0.4768, 0.7905], ["O", 0.1942, 0.4881, 0.9139], ["O", 0.2324, 0.7796, 0.9159], ["Zr", 0.4103, 0.2977, 0.8118], ["O", 0.4298, 0.5981, 0.8707], ["O", 0.5083, 0.0141, 0.6345], ["O", 0.5138, 0.8743, 0.8874], ["O", 0.1421, 0.8504, 0.9619], ["O", 0.0924, 0.2431, 0.75], ["Nd", 0.6119, 0.1938, 0.8667], ["Nd", 0.2591, 0.4285, 0.7213], ["Nd", 0.9658, 0.3254, 0.9272], ["O", 0.371, 0.5267, 0.6807], ["Zr", 0.4884, 0.7072, 0.6606], ["O", 0.3604, 0.7777, 0.6831], ["O", 0.6793, 0.3593, 0.6324], ["O", 0.2361, 0.5516, 0.7629], ["O", 0.455, 0.6621, 0.9308], ["O", 0.9763, 0.9534, 0.7645], ["Nd", 0.6986, 0.0621, 0.7866], ["O", 0.4783, 0.9627, 0.9606], ["Nd", 0.1576, 0.0881, 0.7262], ["O", 0.7614, 0.4172, 0.8384], ["Nd", 0.6597, 0.973, 0.9292], ["N", 0.5678, 0.3312, 0.7843], ["O", 0.8289, 0.6796, 0.9619], ["Nd", 0.989, 0.6981, 0.9269], ["N", 0.4292, 0.2139, 0.8477], ["Zr", 0.6011, 0.4613, 0.7194], ["O", 0.3431, 0.0413, 0.7174], ["O", 0.3295, 0.6796, 0.6314], ["Nd", 0.1947, 0.7124, 0.7977], ["Nd", 0.9236, 0.1553, 0.8568], ["O", 0.7809, 0.599, 0.6905], ["O", 0.0831, 0.9131, 0.8898], ["Zr", 0.4632, 0.1819, 0.7545], ["Zr", 0.9716, 0.523, 0.8533], ["O", 0.3628, 0.1995, 0.6349], ["O", 0.7988, 0.3173, 0.6764], ["N", 0.0145, 0.6995, 0.8244], ["N", 0.2366, 0.3426, 0.8044], ["O", 0.3756, 0.6889, 0.8175], ["O", 0.909, 0.3399, 0.8755], ["O", 0.2055, 0.2345, 0.6886], ["O", 0.8023, 0.5914, 0.746], ["N", 0.5032, 0.4701, 0.9593], ["Zr", 0.0801, 0.3585, 0.7835], ["Zr", 0.3254, 0.9698, 0.9387], ["O", 0.8206, 0.1563, 0.9594], ["O", 0.4363, 0.1067, 0.9068], ["O", 0.0594, 0.0184, 0.8355], ["O", 0.5492, 0.6007, 0.7381], ["Zr", 0.1899, 0.708, 0.6553], ["Nd", 0.2497, 0.1458, 0.8793], ["O", 0.1657, 0.8411, 0.6335], ["O", 0.769, 0.7629, 0.8497], ["O", 0.5192, 0.373, 0.6811]]}, "definitions": "The barrier for holes is the channel's valence edge less the insulator's, and that for electrons is the insulator's conduction edge less the channel's. By our own rule, the glass's valence edge passes over one filled level for every 20 anions, which in oxides usually puts it 0.2 to 0.7 eV under the highest, and with nitrogen can put it further. Its conduction edge passes over up to as many empty levels that are spread over fewer than ten atoms.", "run_times": ["r²SCAN and HSE06 on the channel's crystal in our DFT code (4 atoms): 11 s on 16 vCPUs (Intel Xeon).", "melt, quench and vibrations of the glass with PET-MAD, 6 runs (96 atoms): 1,385 to 1,803 s each on 4 vCPUs (AMD EPYC).", "r²SCAN relaxation of the glass in our DFT code, 6 runs (96 atoms): 345 to 638 s each on 16 vCPUs (AMD EPYC, Intel Xeon).", "levels of the glass in our DFT code, once with HSE06 and twice with dielectric-dependent PBE0, 6 runs (96 atoms): 207 to 460 s each on 16 vCPUs (AMD EPYC, Intel Xeon).", "melt and quench of the insulator on the channel with PET-MAD, 10 runs (278 atoms): 1,035 to 2,094 s each on 16 vCPUs (AMD EPYC).", "r²SCAN relaxation of the stack in our DFT code, 10 runs (368 atoms): 467 to 1,259 s each on 16 vCPUs (AMD EPYC, Intel Xeon)."]}